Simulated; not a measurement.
{"step": "SiCl3OCH3* → CH3O* + SiCl3*", "face": "ZrSi₂(021)", "about": "Part of a network of reactions for the thermal atomic layer deposition of ZrSi2 on itself. The slab was cut from the crystal at rev-vdW-DF2's lattice (a = 3.698, b = 14.789, c = 3.674 Å), and is 8.9 Å thick, with its lowest 56% of atoms held and Si outermost. In rev-vdW-DF2 it had the lowest surface energy, by only 2.8%, of 36 endings of 9 low-index faces that aren't polar, each in its smallest cell, at chemical potentials midway between those of the film's equilibria with its two neighbouring solids. In rev-vdW-DF2's tests of this slab with Cl, CO and an adatom, a finer k-mesh than the energies' moved an energy of adsorption by up to 0.02 eV (1.3%), a wider cell (where the site was the same) by 0.03 eV (2.3%), and more held layers by 0.10 eV (7.1%), where the percentages are of those energies' mean size. By rev-vdW-DF2's static energies this ending would take up more Si even at the film's Si-poor limit, so a lone fragment here binds to a face that would probably be partly covered.", "method": "Plane-wave PAW DFT in our DFT code. rev-vdW-DF2 made the structures and vibrations, from starts that learned potentials proposed, and r²SCAN+rVV10, optB88-vdW and RPBE are single points on those structures. optB88-vdW is close kin to rev-vdW-DF2, so their agreement shows little, and RPBE has no dispersion, so it binds large fragments too weakly. A star marks what is adsorbed. Each fragment is alone in its cell on a clean face, where a film that grows is crowded and rough. Energies are electronic, with no zero-point energy unless they say so. The slab is Zr18Si36, with its lowest 30 atoms held, in a cell of 0.92 nm² by 27.5 Å, with a dipole correction. Its k-mesh is 2×2 shifted for structures and 3×3 for energies, which are extrapolated from a Gaussian smearing of 0.2 eV. Each energy had a search for lower electronic states. rev-vdW-DF2's also tested for a magnet, and the other methods have spin only where it found one. Wavenumbers are with the slab held still, so by the reduced mass the stretch of a bond to one of its atoms is too low, by up to about half where that atom is much the lighter. Reactants and products are each at their lowest found, and apart, from runs that aren't among those timed here. For a metal complex that any cycle doses, a whole silane, H2, O2, O3 and N2O, that is only among the forms in which it lands from the gas. Free molecules and solids were relaxed in rev-vdW-DF2 too, in cells and meshes of their own, and each method has one cutoff for them and the slab. Atoms count as bonded within 1.22 times the sum of their covalent radii plus 0.1 Å, and hollows of different stacking aren't told apart.", "search": "The learned potential PET-MAD began 36 scans and 80 guesses with the bonds half made, and refined the lowest. Another learned potential climbed from 32 copies of the lowest tops. DFT tried 1 of the lowest paths, and a lower one may exist. Moves between sites and conformers are taken to be faster than the step. One calculator jumped between all these structures, which is the likely cause of any warning on its trajectory's energy.", "known_errors": ["Against 15 barriers of small molecules on Ru, Rh, Ir and NiAl, derived from measurements (three are those of functionals that match molecular beams, one of them RPBE), the mean absolute error was 0.41 eV (46% of the mean size) in rev-vdW-DF2, 0.50 (55%) in r²SCAN+rVV10, 0.35 (39%) in optB88-vdW and 0.16 (18%) in RPBE. On average rev-vdW-DF2 put the 7 from the gas 0.56 eV (77%) too low, the 5 splittings on the surface 0.29 eV (31%) too low and the 3 recombinations 0.28 eV (22%) too high. In rev-vdW-DF2, 29 differences between them of over 0.2 eV (0.87 on average) were 58% off, and 86% had the right sign. So rev-vdW-DF2 missed our pass mark (0.2 eV and 25%, with differences under 50% off and 85% right in sign). RPBE met it. Trends between faces are barely tested. No measured case had a halogen, a precursor or a large ligand, or was on Mo or a silicide.", "A random 162 steps were searched again on PET-MAD alone, about three times as hard and from another seed. In rev-vdW-DF2 its top was over 0.1 eV lower (about 14% of a typical barrier) in 24, and that much higher in 11. Only 10 of the lower ones were converged saddles that lead to the products, and those were at most 0.5 eV lower.", "As a test of the program alone, VASP made r²SCAN+rVV10 single points on the same structures for 1099 steps of smaller fragments without spin. Its barriers differed from our DFT code's by a mean 0.004 eV (0.6% of their mean size), and by at most 0.03."], "outcome": "The top is a saddle that was converged on DFT's forces, with a negative curvature along its mode. DFT relaxations from its two sides gave the structures before and after it. Those could stop at 0.05 eV/Å, so either may be a shelf and no true minimum. It's the highest point of a path of several stages, not all of which DFT followed.", "reaction_energy_eV": {"rev-vdW-DF2": -1.38, "r²SCAN+rVV10": -1.45, "optB88-vdW": -1.31, "RPBE": -0.82, "range": "0.63 eV, 51% of their mean size (0.14 eV without RPBE)", "signs": "agree"}, "in_rev-vdW-DF2": {"apart": {"SiCl3OCH3*": "no bond to the slab", "CH3O*": "O to 1 Si and 1 Zr", "SiCl3*": "Si to 1 Si; Cl to 1 Zr"}, "along_the_path": {"before": {"eV_against_the_top_on_the_structures_mesh": -0.11, "parting_O5–Si6_Å": 1.91, "bonded": "O to 1 Si; Si to 1 Si; Cl to 1 Zr (×2)"}, "top": {"eV_against_the_top_on_the_structures_mesh": 0.0, "parting_O5–Si6_Å": 2.39, "bonded": "O to 1 Si and 1 Zr; Si to 1 Si; Cl to 1 Zr"}, "after": {"eV_against_the_top_on_the_structures_mesh": -0.28, "parting_O5–Si6_Å": 3.35, "bonded": "O to 1 Si and 1 Zr; Si to 1 Si"}}, "at_the_top": {"bonds_to_the_slab_Å": {"O5–Si(s)": [1.87], "O5–Zr(s)": [2.54], "Si6–Si(s)": [2.35], "Cl8–Zr(s)": [2.87]}, "own_bonds_Å": {"C1–H2": 1.1, "C1–H3": 1.1, "C1–H4": 1.1, "C1–O5": 1.46, "Si6–Cl7": 2.07, "Si6–Cl8": 2.18, "Si6–Cl9": 2.12}, "bader_charge_e": -1.21, "bader_charges_e": {"C1": 0.41, "H2": 0.04, "H3": 0.04, "H4": 0.01, "O5": -1.29, "Si6": 1.77, "Cl7": -0.72, "Cl8": -0.74, "Cl9": -0.73}, "work_function_eV": {"clean": 4.95, "with_it": 4.73}, "d_band_centre_of_the_bonded_atoms_when_clean_eV": 1.3, "largest_move_of_a_slab_atom_Å": 0.23, "wavenumbers_cm-1": "38i 51 70 85 105 112 147 156 178 214 237 250 267 323 330 399 462 518 917 1116 1128 1398 1418 1433 2919 3003 3045", "structure_Å": "C1 0.00 0.00 2.02; H2 -0.58 0.53 2.78; H3 0.33 -0.98 2.38; H4 0.88 0.61 1.74; O5 -0.84 -0.20 0.85; Si6 -3.02 -0.90 1.53; Cl7 -2.27 -2.03 3.11; Cl8 -5.17 -1.21 1.69; Cl9 -3.08 1.11 2.21; Zr(s) -0.21 -1.45 -1.28; Si(s) -0.84 1.16 -0.42; Si(s) -2.88 -1.88 -0.60; Zr(s) -5.23 -0.35 -1.05"}}, "notes": ["SiCl3OCH3* is taken as it lands from the gas, with no full bond from its Si to the slab. A form with one may be much lower, and may be the one in which it lands on another face.", "In RPBE the reactant lies above the free molecule at this structure, so that method's rates here mean little.", "In rev-vdW-DF2, r²SCAN+rVV10, optB88-vdW the top lies below the reactants or the products, so the barrier is at least the rise to the higher of those."], "run_times": ["a search for a fragment's poses with the learned potential PET-MAD (63 atoms): 756 s on 16 vCPUs (Intel Xeon).", "a search for a step's saddles with the learned potential PET-MAD (63 atoms): 2,981 s on 16 vCPUs (Intel Xeon).", "rev-vdW-DF2 search for a saddle and its ends in our DFT code, with the learned potential PET-MAD choosing the steps (63 atoms): 470 s on 16 vCPUs (Intel Xeon).", "rev-vdW-DF2 relaxation of a slab in our DFT code (54 atoms): 18 s on 16 vCPUs (AMD EPYC).", "rev-vdW-DF2 single point on a slab in our DFT code, with a search for lower electronic states, 3 runs (54 to 63 atoms): 10 to 330 s each on 16 vCPUs (AMD EPYC, Intel Xeon).", "r²SCAN+rVV10 single point on a slab in our DFT code, with a search for lower electronic states, 2 runs (54 to 63 atoms): 134 to 227 s each on 16 vCPUs (AMD EPYC, Intel Xeon).", "optB88-vdW single point on a slab in our DFT code, with a search for lower electronic states, 2 runs (54 to 63 atoms): 29 to 75 s each on 16 vCPUs (AMD EPYC, Intel Xeon).", "RPBE single point on a slab in our DFT code, with a search for lower electronic states, 2 runs (54 to 63 atoms): 42 to 49 s each on 16 vCPUs (Intel Xeon).", "searches for saddles and their ends with a learned potential, and not DFT (63 atoms): 22 s on one shared H100.", "rev-vdW-DF2 force constants of an adsorbate by finite differences in our DFT code, 2 runs (63 atoms): 190 to 506 s each on 16 vCPUs (AMD EPYC)."]}